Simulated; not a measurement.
{"film": "amorphous SiBCN with 8% H", "guest": "Cd", "charge": "0", "method": "Plane-wave PAW DFT in our DFT code, at Γ, in fixed periodic cells with one added atom of the guest. Many starts were proposed by a learned potential, and r²SCAN found every structure here, with a cutoff of 330 eV, coarse grids and a held total spin. Energies are single points at those structures, with a free spin and the program's search for lower electronic states, in r²SCAN, r²SCAN+rVV10 and PBEsol at 570 eV, and in HSE06 and DD-PBE0 at 510 eV. (The cutoffs are smooth, and the program's warnings quote their upper ends, 10% higher.) Another method may prefer another site, spin or path than r²SCAN's. DD-PBE0 is PBE0 with 1/ε∞ of exact exchange, here 0.27. A full shell with a wide gap was tested for a magnetic state only in r²SCAN. There is no spin–orbit coupling, and no thermal or zero-point term. A cell's highest filled and lowest empty Kohn–Sham levels are given where they lie at the guest, shifted for its images, which can put them outside the gap.", "cells": "The film is modelled by 5 periodic cells, with no surface, which were chosen from 12 for a low energy and a wide gap. Each was built from chosen groups, with no dangling bond, by Wooten, Winer and Weaire's bond switching on our own rough springs, at a chosen 2.3 g/cm³, so its chemistry is assumed, and a deposited film has more defects. The learned potential PET-MAD-S 1.6 then relaxed each, with or without a brief anneal, and kept whichever of 20 or more local disturbances lowered it, and r²SCAN+rVV10 relaxed it to zero stress. This record uses 3 of them. Once relaxed, the first has a threefold Si, a twofold B and two threefold C, and the second a twofold N.", "check_against_measurements": "This film and charge haven't been checked. In the method's main check, which it missed, singly charged ions' barriers in SiO₂ and As₂Se₃ were about a quarter too low. Six looser comparisons were from 56% too low to 31% too high, and four disputed or doubtful measurements were missed by factors of 2 to 9.", "known_errors": "Cells' barriers scatter by a median 21% of their mean. A missed chain leaves a barrier too high, and a missed site too low. Searched twice as hard from another seed, 11 barriers under 2.8 eV moved by a mean of 7% (37% at worst). Higher ones are usually too high: 11 moved by a mean of 12% (39% at worst), mostly downwards. The RPA, at r²SCAN's structures, differed from 113 full shells' barriers by a mean of 4%, and VASP's r²SCAN from 14 barriers by 1%. In cells four times as large, 9 barriers at charge +1 moved by a mean of 1.4%, and 3 other saddles weren't found again. Real films have rarer and deeper traps, and other defects, than a few small cells do.", "film_alone": {"atoms_in_a_cell": {"Si": 28, "B": 24, "N": 54, "C": 8, "H": 10}, "density_g_per_cm3": 2.4, "r²SCAN_permittivity_at_Γ_as_a_median_of_three_cells": {"static": 6.78, "optical": 3.76}, "gap_at_Γ_eV": {"r²SCAN": 2.57, "r²SCAN+rVV10": 2.55, "PBEsol": 2.1, "HSE06": 3.32, "DD-PBE0": 4.23}, "flaws_summed_over_these_cells": {"Si with 3 bonds": 1, "Si with 5 bonds": 1, "B with 2 bonds": 1, "N with 4 bonds": 4, "C with 3 bonds": 2, "N with 2 bonds": 1, "B with 4 bonds": 2}}, "definitions": "A cell's barrier is the highest top on the lowest chain of hops found that takes the guest from its lowest site to a site at least 10 Å away, and counts from the lowest site. The search, in r²SCAN, pulled the guest from the low sites in many directions, ran elastic bands between some of them, converged the saddles that mattered, and relaxed to both sides of each. The other methods were run only at the first site and r²SCAN's one or two highest tops, so they can miss their own highest. It's that atom's own barrier, with no field and no other defect. The charge is the whole cell's, and the barrier has no correction for its images. The film's strain energy is that of its atoms as they stand, with the guest taken away, over the untouched film. Its lasting change compares the last site with the first, each emptied and relaxed. Two of the film's atoms count as bonded up to 0.33 Å over their covalent radii's sum, unless both are Si, Ge, B or P and they share two or more N, O or C neighbours. A bond is listed as broken or made only if their distance also changes by over 0.5 Å, and a metal's contacts with metals, Si or Ge aren't listed.", "this_charge's_mean_energy_over_the_stablest_at_mid-gap_eV": {"r²SCAN": 0.0, "HSE06": 0.0}, "methods_spread_percent_of_r²SCAN's": 15, "methods_agree_on_the_cells'_order": true, "rates": {"about": "log₁₀ of the rate a second of such a move, from each method's mean barrier, with an assumed prefactor of 10¹³ a second, no field, and the film and the charge unchanged. An error of 0.2 eV is 1.5 powers of ten at 400 °C.", "100 °C": {"r²SCAN": -11.7, "r²SCAN+rVV10": -11.7, "PBEsol": -7.9, "HSE06": -11.3, "DD-PBE0": -11.4, "r²SCAN's_slowest_and_fastest_cells": [-14.5, -8.2]}, "400 °C": {"r²SCAN": -0.7, "r²SCAN+rVV10": -0.7, "PBEsol": 1.4, "HSE06": -0.5, "DD-PBE0": -0.6, "r²SCAN's_slowest_and_fastest_cells": [-2.2, 1.3]}}, "by_cell": {"cell 1": {"search": "3 paths that a learned potential proposed, 320 pulls (88 of them drawing together atoms of the film that had lost a bond) and 9 bands met 121 sites and 31 converged saddles, in 17,055 force calls, of which the last 3,944 gained little or nothing.", "r²SCAN": {"lowest_site": {"film's_bonds_changed": {"broken": {"Si–N": 4, "Si–C": 2, "B–C": 1}, "made": {"Si–C": 2, "Si–N": 2, "B–N": 2}}, "neighbours_Å": "N 2.25, N 2.27, C 2.62", "guest's_Bader_charge_e": 1.04, "cell's_moment_μB": 0, "lowest_empty_level": {"over_the_film's_valence_edge_eV": 2.43, "share_on_the_guest": 0.37}, "film's_strain_energy_eV": 2.35, "atoms_within_3.6_Å_of_the_guest_xyz": "N -1.37 0.42 -1.73; N 2.23 0.11 -0.38; C 1.41 -0.22 2.19; B 2.39 0.20 1.09; H -2.08 0.36 1.94; Si -2.71 0.89 -0.83; N 1.18 1.82 -2.16; N -3.05 -0.76 -0.06; Si 2.45 1.84 -0.98; N -2.28 2.36 0.04; Si -1.44 -0.67 -3.02; N -2.40 1.25 2.31; N -1.51 -2.27 -2.31"}, "highest_top": {"distance_from_the_lowest_site_Å": 4.7, "film's_bonds_changed_since_then": {"broken": {"Si–N": 1}, "made": {"Si–N": 1, "C–N": 1}}, "neighbours_Å": "N 2.68, Si 2.70, N 2.70", "guest's_Bader_charge_e": 0.17, "cell's_moment_μB": 0, "highest_filled_level": {"over_the_film's_valence_edge_eV": 1.15, "share_on_the_guest": 0.43}, "film's_strain_energy_eV": -0.1, "atoms_within_3.6_Å_of_the_guest_xyz": "H 1.59 0.17 -2.10; N 1.46 1.70 1.48; Si 2.28 1.43 -0.20; N -1.81 -1.46 -1.38; N -2.66 0.03 0.76; N 2.43 0.23 -1.55; Si -2.52 -1.58 0.13; B -2.13 -0.36 -2.23; H -1.40 2.45 1.67; N -1.64 -2.65 1.06; B -3.45 0.74 -0.21"}, "hops": [{"top_eV": 1.05, "neighbours_at_the_top_Å": "C 2.12, N 2.15", "next_site_eV": 0.5, "neighbours_there_Å": "C 2.10, N 2.13", "guest_moves_Å": 2.1, "film's_largest_move_Å": 1.2, "lesser_sites_passed": 1}, {"top_eV": 1.29, "neighbours_at_the_top_Å": "N 2.74, B 2.82", "next_site_eV": 0.33, "neighbours_there_Å": "H 2.29, N 2.40, B 2.47, N 2.50", "guest_moves_Å": 6.6, "film's_largest_move_Å": 1.4, "lesser_sites_passed": 3}, {"top_eV": 1.51, "neighbours_at_the_top_Å": "C 2.66, B 2.75", "next_site_eV": 0.67, "neighbours_there_Å": "none (the nearest is N at 2.77)", "guest_moves_Å": 10.2, "film's_largest_move_Å": 1.3, "lesser_sites_passed": 3}, {"neighbours_at_the_top_Å": "N 2.68, Si 2.70, N 2.70", "next_site_eV": 0.33, "neighbours_there_Å": "H 2.29, N 2.40, B 2.47, N 2.50", "guest_moves_Å": 7.0, "film's_largest_move_Å": 1.3, "lesser_sites_passed": 4}, {"top_eV": 0.66, "top_is": "the highest point of a pull or a band, as no saddle converged", "neighbours_at_the_top_Å": "H 2.25, H 2.33", "next_site_eV": 0.41, "neighbours_there_Å": "none (the nearest is H at 2.82)", "guest_moves_Å": 3.9, "film's_largest_move_Å": 1.3, "lesser_sites_passed": 1}, {"top_eV": 1.51, "neighbours_at_the_top_Å": "C 2.66, B 2.75", "next_site_eV": 0.95, "neighbours_there_Å": "H 2.25, C 2.43, N 2.65, Si 2.79", "guest_moves_Å": 4.2, "film's_largest_move_Å": 0.3}], "film's_bonds_changed_at_the_end": {"broken": {"Si–N": 1}, "made": {"Si–N": 1, "B–C": 1, "C–N": 1}}, "lasting_change_in_the_film_eV": -1.97}}, "cell 2": {"search": "162 pulls and 12 bands met 31 sites and 6 converged saddles, in 4,926 force calls, of which the last 3,737 gained little or nothing.", "r²SCAN": {"lowest_site": {"film's_bonds_changed": {"broken": {"Si–N": 5, "B–N": 1}, "made": {"Si–N": 5, "B–N": 1}}, "neighbours_Å": "none (the nearest is H at 2.62)", "guest's_Bader_charge_e": 0.1, "cell's_moment_μB": 0, "highest_filled_level": {"over_the_film's_valence_edge_eV": 0.18, "share_on_the_guest": 0.55}, "film's_strain_energy_eV": -2.75, "atoms_within_3.6_Å_of_the_guest_xyz": "H 0.13 -1.39 -2.21; H 2.32 1.25 0.14; H -2.69 0.97 -1.13; N -2.89 1.18 -0.15; N 2.09 -1.82 2.11; N -1.65 -2.88 1.09; B -2.44 2.51 0.19; N 3.29 1.39 0.39"}, "highest_top": {"distance_from_the_lowest_site_Å": 3.7, "film's_bonds_changed_since_then": "none", "neighbours_Å": "H 2.19, N 2.36", "guest's_Bader_charge_e": 0.17, "cell's_moment_μB": 0, "highest_filled_level": {"over_the_film's_valence_edge_eV": 1.55, "share_on_the_guest": 0.39}, "film's_strain_energy_eV": -2.24, "atoms_within_3.6_Å_of_the_guest_xyz": "H 0.81 0.86 1.84; N 0.02 1.68 -1.66; H 0.07 -2.42 0.26; N 0.16 1.26 2.52; N 0.97 -1.10 -2.49; Si 0.92 0.70 -2.66; N -1.38 -1.43 2.17; N 0.67 -3.08 -0.22; H 2.96 -1.24 0.14; Si 1.63 -2.38 -1.41; Si -1.00 0.02 3.06; Si -1.26 2.61 -2.12"}, "hops": [{"top_eV": 1.57, "neighbours_at_the_top_Å": "H 2.19, N 2.36", "next_site_eV": 0.0, "neighbours_there_Å": "Si 3.14", "guest_moves_Å": 6.4, "film's_largest_move_Å": 0.2, "lesser_sites_passed": 1}, {"top_eV": 0.81, "neighbours_at_the_top_Å": "N 2.65", "next_site_eV": 0.0, "neighbours_there_Å": "none (the nearest is H at 2.62)", "guest_moves_Å": 5.6, "film's_largest_move_Å": 0.2}], "film's_bonds_changed_at_the_end": "none", "lasting_change_in_the_film_eV": 0.0}}, "cell 3": {"search": "7 paths that a learned potential proposed, 311 pulls (20 of them drawing together atoms of the film that had lost a bond) and 12 bands met 79 sites and 33 converged saddles, in 12,367 force calls, of which the last 3,755 gained little or nothing.", "r²SCAN": {"lowest_site": {"film's_bonds_changed": {"broken": {"B–N": 1, "N–H": 1}, "made": {"B–H": 1}}, "neighbours_Å": "N 2.20, N 2.25, N 2.41", "guest's_Bader_charge_e": 1.18, "cell's_moment_μB": 0, "film's_strain_energy_eV": 4.17, "atoms_within_3.6_Å_of_the_guest_xyz": "N 1.81 1.14 0.52; N -1.81 -1.02 -0.85; N -1.05 0.02 2.18; H -0.62 -0.84 2.54; H 1.14 -2.54 -0.80; B -1.38 -2.40 -0.90; B -2.39 -0.34 1.67; N -0.81 -3.07 0.24; Si 3.28 0.34 0.26; N 2.99 -1.43 0.48; Si 1.68 2.53 1.51; N 0.06 2.63 2.22; C -3.33 0.53 0.77; N -2.01 2.22 -1.75; B 0.68 -3.45 -0.11; Si -0.55 1.39 3.20; Si -3.46 -0.69 -0.70"}, "highest_top": {"distance_from_the_lowest_site_Å": 9.2, "film's_bonds_changed_since_then": {"broken": {"Si–N": 1, "B–H": 1}, "made": {"B–N": 1, "N–H": 1}}, "neighbours_Å": "N 2.26, B 2.32", "guest's_Bader_charge_e": 0.68, "cell's_moment_μB": 0.0, "guest's_Hirshfeld_moment_μB": 0.27, "film's_strain_energy_eV": 1.85, "atoms_within_3.6_Å_of_the_guest_xyz": "N -1.61 1.55 -0.34; B 1.97 -1.08 -0.60; H -1.21 2.01 -1.15; C 1.09 -2.46 -0.83; N -1.19 -1.76 -1.86; N -1.08 -2.50 0.79; N 0.21 2.10 1.92; H -0.01 1.33 2.56; N 2.43 -0.14 -1.76; Si -1.16 2.70 0.94; B 0.27 -3.04 0.56; B -2.86 0.78 -0.98; N 2.90 -1.09 0.51; H 0.60 2.20 -2.22; B 0.10 -2.42 -2.09; N 1.40 2.50 -1.68; N -3.44 -0.30 -0.05; Si -1.73 -2.96 -0.76"}, "hops": [{"top_eV": 0.66, "neighbours_at_the_top_Å": "H 1.77, N 2.19, N 2.46, N 2.66", "next_site_eV": 0.48, "neighbours_there_Å": "H 1.70, N 2.17, N 2.66", "guest_moves_Å": 0.6, "film's_largest_move_Å": 2.4, "lesser_sites_passed": 1}, {"top_eV": 1.65, "neighbours_at_the_top_Å": "H 1.72, N 2.20, N 2.71", "next_site_eV": 0.21, "neighbours_there_Å": "none (the nearest is H at 3.15)", "guest_moves_Å": 2.6, "film's_largest_move_Å": 2.8, "lesser_sites_passed": 1}, {"top_eV": 1.9, "neighbours_at_the_top_Å": "B 2.46, N 2.47, N 2.65", "next_site_eV": 1.73, "neighbours_there_Å": "B 2.21, N 2.24", "guest_moves_Å": 6.2, "film's_largest_move_Å": 1.9, "lesser_sites_passed": 1}, {"top_eV": 2.03, "neighbours_at_the_top_Å": "N 2.26, B 2.32", "next_site_eV": 2.01, "neighbours_there_Å": "N 2.14, N 2.37, N 2.46, B 2.59, N 2.75", "guest_moves_Å": 1.0, "film's_largest_move_Å": 1.0, "lesser_sites_passed": 1}], "film's_bonds_changed_at_the_end": {"broken": {"Si–N": 1, "B–H": 1}, "made": {"B–N": 1, "N–H": 1}}, "lasting_change_in_the_film_eV": -3.18}}}, "doubts": ["Some of these results are doubtful; see the notes after them."], "notes_on_the_results": {"doubts": ["At the lowest site in cell 1, the guest binds to or undoes a flaw of the cell's own (B with 2 bonds, C with 3 bonds, Si with 3 bonds, Si with 5 bonds), which may hold some of the charge, and may be rarer in a real film.", "At the highest top in cell 3, in r²SCAN, r²SCAN+rVV10, PBEsol, HSE06 and DD-PBE0, an electron lies in the film, away from the guest.", "At the highest top in cell 3, the state in r²SCAN, r²SCAN+rVV10, PBEsol, HSE06 and DD-PBE0 has opposite spins on different atoms, but the structure was found without spin.", "At the lowest site in cell 3, the guest binds to or undoes a flaw of the cell's own (B with 4 bonds), which may hold some of the charge, and may be rarer in a real film."]}, "run_times": ["further relaxations at one charge, in r²SCAN at the searches' cutoff, in our DFT code, 3 runs (125 atoms): 70 to 124 s each on one H100.", "a stretch of the search for hops, in r²SCAN at the searches' cutoff, in our DFT code, 5 runs (125 atoms): 418 to 1,407 s each on one H100.", "searches for saddles and their ends with a learned potential, and not DFT, 4 runs (125 atoms): 317 to 520 s each on one shared H100.", "saddles from proposed paths, in r²SCAN at the searches' cutoff, in our DFT code, 2 runs (125 atoms): 146 to 152 s each on one H100.", "single points in r²SCAN, with the search for lower states, in our DFT code, 11 runs (124 to 125 atoms): 117 to 571 s each on 8 vCPUs (AMD EPYC 9755).", "single points in r²SCAN, then r²SCAN+rVV10, then PBEsol, with the search for lower states, in our DFT code, 7 runs (125 atoms): 79 to 529 s each on 8 vCPUs (AMD EPYC 9755).", "single points in HSE06, then DD-PBE0, with the search for lower states, in our DFT code, 7 runs (125 atoms): 16 to 60 s each on one H100.", "relaxations of the film with the guest taken out, in r²SCAN at the searches' cutoff, in our DFT code, 3 runs (124 atoms): 133 to 298 s each on 4 vCPUs (AMD EPYC 9755).", "bands that could complete a lower chain, in r²SCAN at the searches' cutoff, in our DFT code (125 atoms): 25 s on one H100."]}